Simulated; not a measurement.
{"formula": "YBiO3", "space_group": "R3c", "property": "point defect", "of": {"defect": "Fe on Y's site"}, "method": {"name": "HSE06 supercell at one k-point, with the atoms held where r²SCAN left them after a search in PBEsol, and corrected for its size", "program": "VASP 6.6.1, with our DFT code for the band gap and the permittivities, and pydefect 0.10.1 for the correction", "known_error": "Twelve levels of V to Ni in five semiconductors, none an oxide or halide, lay 0.2 eV too near the valence band on average and up to 0.75."}, "notes": ["Charges from +3 to −3 were calculated, in a supercell of 60 atoms whose images lie 10.5 Å apart. There, at one mean-value k-point, away from Γ, VASP relaxed 38 defect structures with PBEsol, and then, with r²SCAN, the best at each charge that the defect held. A relaxation stops, often at its first step in the second functional, once it is predicted to gain under 4 meV more in the first or 8 meV in the second, and that gain is counted. One that runs out of steps may have up to 50 meV left. The size correction (after Kumagai and Oba) uses a static permittivity of 21 to 26 by axis.", "Only the nearest neighbours are listed, so longer bonds may be left out.", "The remaining notes are on the crystal's structure and ground state.", "With spin–orbit coupling a gap in r²SCAN is usually too narrow, so it needn't be nearer the real one than the gap without."], "caution": "Some of these results are doubtful; see the notes after them.", "structure": {"cell": {"a": 6.055, "c": 15.025}, "sites": [["Y", "6a", 0, 0, 0], ["Bi", "6a", 0, 0, 0.2119], ["O", "18b", 0.0464, 0.2907, 0.1118]], "relaxed_in": "r²SCAN", "starting_structure": "a calculated one from the Materials Project"}, "values": {"host_band_gap_eV": 4.3, "stable_charges": [2, 1, 0, -1, -2, -3], "further_charges_may_be_stable": true, "transition_levels": [{"charges": "+2/+1", "above_valence_band_eV": 0.29, "below_conduction_band_eV": 4.01}, {"charges": "+1/0", "above_valence_band_eV": 0.32, "below_conduction_band_eV": 3.98}, {"charges": "0/-1", "above_valence_band_eV": 2.67, "below_conduction_band_eV": 1.63}, {"charges": "-1/-2", "above_valence_band_eV": 3.75, "below_conduction_band_eV": 0.55}, {"charges": "-2/-3", "above_valence_band_eV": 3.9, "below_conduction_band_eV": 0.4}]}, "ground_state": {"method": "r²SCAN", "program": "our DFT code", "energy_above_hull_meV_per_atom": 65, "magnetic_order": "none"}, "notes_on_the_results": {"notes": ["VASP then ran HSE06 on seven of the defect's structures and on the perfect cell, with the atoms held. Those are the states that were stable in r²SCAN or might become so, with any other spin that lay lowest in PBEsol but that neither of the two could hold, and the hybrid hasn't tested any other charge. The valence-band top is the perfect cell's highest level, moved by r²SCAN's step from its k-point to the true top, and the gap of 4.3 eV is HSE06's by our DFT code. These values leave out spin–orbit coupling, which narrows the ground state's gap by 0.46 eV.", "A charge of +3 isn't counted, since its last carriers may belong to the host, and stay near the defect only in so small a cell. But it may be a real state of the defect.", "As the Fermi level rises through the gap, the defect's charge seems to go from +3 to +2, then +1, then 0, then −1, then −2, then −3. (+3/+2) isn't settled, and came out 0.16 eV above the valence-band top and 4.14 eV below the conduction-band bottom. (+2/+1) lies 0.29 eV above the valence-band top and 4.01 eV below the conduction-band bottom. (+1/0) lies 0.32 eV above the valence-band top and 3.98 eV below the conduction-band bottom. (0/−1) lies 2.67 eV above the valence-band top and 1.63 eV below the conduction-band bottom. (−1/−2) lies 3.75 eV above the valence-band top and 0.55 eV below the conduction-band bottom. (−2/−3) lies 3.90 eV above the valence-band top and 0.40 eV below the conduction-band bottom.", "Counting from the valence-band top, the study from r²SCAN's energies, in the same gap, has (+2/0) at 1.05 eV; (0/−1) at 2.96 eV; (−1/−2) at 3.52 eV; (−2/−3) at 3.69 eV.", "At a charge of −1, with four unpaired electrons and 94% of the atoms' spin on one Fe, it has 3 O at 1.93 Å, where Y had 6 O at 2.22 to 2.35 Å (of which 3 O are now 2.96 to 3.00 Å away), and lies 0.7 Å off the site. At a charge of −2, with five unpaired electrons and 82% of the atoms' spin on one Fe, it has 3 O at 1.96 Å, where Y had 6 O at 2.22 to 2.35 Å (of which 3 O are now 2.61 to 2.75 Å away), and lies 0.5 Å off the site, and one Bi atom has moved 0.8 Å towards the defect's site. At a charge of 0, with five unpaired electrons and 86% of the atoms' spin on one Fe, it has 6 O at 1.95 to 2.40 Å, where Y had 6 O at 2.22 to 2.35 Å. At a charge of −3, with four unpaired electrons and 90% of the atoms' spin on one Fe, it has 3 O at 1.85 to 2.03 Å, where Y had 6 O at 2.22 to 2.35 Å (of which 3 O are now 3.12 to 3.22 Å away), and lies 1.0 Å off the site, and one Bi atom has moved 0.7 Å off its site. At a charge of +1, with four unpaired electrons and 90% of the atoms' spin on one Fe, it has 6 O at 1.82 to 2.48 Å, where Y had 6 O at 2.22 to 2.35 Å.", "Where Fe has a partly filled d or f shell, its levels are less sure, since its structures and spins come from semilocal functionals, and a hybrid too can misplace such a shell. That near the valence-band top, and at so high a charge, (+3/+2) and (+2/+1) may not lie in the gap at all, given the error of the correction for the cell's size.", "In r²SCAN another spin lay about as low at a charge of −2. The hybrid may not have been run with that spin, so such a charge may be more stable than it seems here.", "The charges +1 and −2 are stable by 0.07 eV at most, which is within this method's error, so they may not all be stable. In the study in r²SCAN, the last electron at a charge of −2 and −3 is bound hardly more deeply, if at all, than one that traps itself in the perfect crystal, which gains 0.79 eV with its self-interaction avoided. So it may belong or pass to the host, and those charges may not be stable. In such a compound of Bi, HSE06's gap may be too wide as well as too narrow, and the levels' depths err with it.", "The remaining notes are on the crystal's structure and ground state.", "Another structure of this formula, one built by analogy in space group C2/c, lies 14 meV per atom below the crystal.", "Without spin–orbit coupling, a wide gap in r²SCAN of an oxide of Bi is typically within about 10% of the measured edge of absorption."]}, "run_times": {"this_property": ["Our DFT code, r²SCAN single point (10 atoms, 4×4×4 k-mesh): 9 s on 4 vCPUs (Intel Xeon Platinum 8488C).", "Our DFT code, HSE06 single point with band energies (10 atoms, 3×3×3 k-mesh, bands at 4 k-points): 24 s on 16 vCPUs (AMD EPYC).", "Our DFT code, r²SCAN single point with band energies (10 atoms, 5×5×5 k-mesh, bands at 4 k-points): 8 s on 4 vCPUs (AMD EPYC).", "Our DFT code, r²SCAN DFPT Γ-point phonons, permittivity and Born charges with their ground state (10 atoms, 4×4×4 k-mesh, further k-points of its own for the field's response): 20 s on 16 vCPUs (AMD EPYC).", "pydefect, finite-size charge corrections, 47 runs: 2 to 4 s each on 4 vCPUs, summing to 1.9 min.", "Its runs, timed or not, include those on the perfect crystal, and the semilocal search for the defect's structures."]}}